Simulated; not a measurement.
{"formula": "Hg2GeO4", "space_group": "Fddd", "property": "point defect", "of": {"defect": "Ge on Hg's site"}, "method": {"name": "HSE06 supercell at one k-point, with the atoms held where r²SCAN+rVV10 left them after a search in PBEsol, and corrected for its size", "program": "VASP 6.6.1, with our DFT code for the band gap and the permittivities, and pydefect 0.10.1 for the correction"}, "notes": ["Charges from +2 to 0 were calculated, in a supercell of 56 atoms whose images lie 10.2 Å apart. There, at one mean-value k-point, away from Γ, VASP relaxed eight defect structures with PBEsol, and then, with r²SCAN+rVV10, the best at each charge that the defect held. A relaxation stops, often at its first step in the second functional, once it is predicted to gain under 4 meV more in the first or 8 meV in the second, and that gain is counted. One that runs out of steps may have up to 50 meV left. The size correction (after Kumagai and Oba) uses a static permittivity of 8.8 to 14.6 by axis.", "Only the nearest neighbours are listed, so longer bonds may be left out.", "A shallow level's depth isn't the hybrid's own, since the model takes its mass and permittivity from the study in r²SCAN.", "The remaining notes are on the crystal's structure and ground state.", "The gap in r²SCAN+rVV10 is typically 20 to 30% too narrow, by our tests."], "caution": "Some of these results are doubtful; see the notes after them.", "structure": {"origin_choice": 2, "cell": {"a": 6.639, "b": 10.483, "c": 11.529}, "sites": [["Hg", "16f", 0.125, 0.4512, 0.125], ["Ge", "8a", 0.125, 0.125, 0.125], ["O", "32h", 0.0187, 0.268, 0.4584]], "relaxed_in": "r²SCAN+rVV10", "starting_structure": "a measured one from the Crystallography Open Database"}, "values": {"host_band_gap_eV": 2.29, "stable_charges": [2, 1, 0], "further_charges_may_be_stable": true, "transition_levels": [{"charges": "+2/+1", "above_valence_band_eV": 2.11, "below_conduction_band_eV": 0.18, "kind": "shallow donor"}, {"charges": "+1/0", "above_valence_band_eV": 2.24, "below_conduction_band_eV": 0.04, "kind": "shallow donor"}]}, "ground_state": {"method": "r²SCAN+rVV10", "program": "our DFT code", "energy_above_hull_meV_per_atom": 18, "magnetic_order": "none"}, "notes_on_the_results": {"notes": ["VASP then ran HSE06 on two of the defect's structures and on the perfect cell, with the atoms held. Those are the states that were stable in r²SCAN or might become so, and the hybrid hasn't tested any other charge. The valence-band top is the perfect cell's highest level, moved by r²SCAN's step from its k-point to the true top, and the gap of 2.3 eV is HSE06's by our DFT code. These values leave out spin–orbit coupling, which hardly changes the ground state's gap.", "As the Fermi level rises through the gap, the defect's charge goes from +2 to +1, then 0. (+2/+1) is shallow: no deeper state of its electron was found, and a hydrogen-like model with a calculated band mass of 0.4 free-electron masses binds it by roughly 0.18 eV. (+1/0) is shallow: no deeper state of its electron was found, and a hydrogen-like model with a calculated band mass of 0.4 free-electron masses binds it by roughly 0.045 eV. No negative state was found to be stable in the gap.", "Counting from the valence-band top, the study from r²SCAN+rVV10's energies, in the same gap, has (+2/+1) shallow, about 0.18 eV from the conduction-band bottom by a hydrogen-like model; (+1/0) shallow, about 0.045 eV from the conduction-band bottom by a hydrogen-like model.", "At a charge of +2, it has 5 O at 1.79 to 2.04 Å, where Hg had 2 O at 2.07 Å, and lies 0.7 Å off the site.", "No run was made at a negative charge, since the search stops where PBEsol shows no level of the defect's own for more electrons, so such a state isn't ruled out.", "The remaining notes are on the crystal's structure and ground state.", "Learned potentials relaxed some other structures of this formula and put them higher, and DFT didn't calculate them, so one may still be lower."], "on_the_method": {"known_error": "This sort of defect wasn't checked systematically, but donors' levels deeper than 0.1 eV were 0.3 eV from measured ones on average, and anion vacancies' 0.5 eV."}}, "run_times": {"this_property": ["Our DFT code, r²SCAN single point, 2 runs (14 atoms): 8 s (45 k-points) and 15 s (6×6×6 k-mesh) on 4 vCPUs (AMD EPYC).", "Our DFT code, r²SCAN single point with band energies, 3 runs (14 atoms): from 8 s (45 k-points, bands at 12 k-points) to 14 s (45 k-points, bands at 58 k-points) on 4 vCPUs (AMD EPYC), summing to 33 s.", "Our DFT code, HSE06 single point with band energies (14 atoms, 105 k-points, bands at 3 k-points): 2.0 min on 16 vCPUs (AMD EPYC).", "Our DFT code, r²SCAN DFPT Γ-point phonons, permittivity and Born charges with their ground state (14 atoms, 5×5×5 k-mesh, further k-points of its own for the field's response): 86 s on 16 vCPUs (AMD EPYC).", "pydefect, finite-size charge corrections, 9 runs: 1 to 3 s each on 4 vCPUs, summing to 18 s.", "Its runs, timed or not, include those on the perfect crystal, and the semilocal search for the defect's structures."]}}